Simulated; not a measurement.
{"formula": "La6CTe5", "space_group": "C2/m", "property": "optical response and colour of a metal", "method": {"name": "r²SCAN+rVV10", "program": "dft", "known_error": "In our tests on 21 metals, its reflectance near 633 nm missed the measured one by 4 percentage points in the median, but by 19 to 28 in copper, TiN and AuAl₂, and in an earlier test by 38 in VN."}, "notes": ["The spectrum is that of independent particles, without local fields or spin–orbit coupling. The free electrons' damping isn't calculated, but taken as 0.1 eV. The transitions between bands are smeared by 0.1 eV, and their lifetimes, which would smooth peaks and dips, are left out.", "A reflectance is a flat surface's at normal incidence, and the colour is that of its mirror reflection in daylight. They and ε are means over polarisations. The film is free-standing and has that mean ε, and the sunlight is AM1.5G. The sphere is far smaller than the wavelength, and a value for a range is a mean over photon energy.", "r²SCAN+rVV10 misplaces the f levels of La, so the transitions from or to them are unreliable.", "The lowest plasmon is taken as the first energy at which ε₁ rises through zero with an ε₂ under 2, or under 5 if that zero is sharp. The strongest peak of energy loss can lie far higher. Over 8 eV ε₁ often grazes zero, so the plasmon can be many eV wide, and another zero could have counted. Its energy hasn't been tested against measurement."], "structure": {"cell": {"a": 7.79, "b": 13.398, "c": 7.705, "beta": 109.47}, "sites": [["La", "4i", 0.213, 0, 0.7701], ["La", "8j", 0.2163, 0.1452, 0.2173], ["C", "2a", 0, 0, 0], ["Te", "2d", 0, 0.5, 0.5], ["Te", "4g", 0, 0.336, 0], ["Te", "4h", 0, 0.1805, 0.5]], "relaxed_in": "r²SCAN+rVV10", "starting_structure": "a calculated one from the Alexandria database"}, "values": {"unscreened_plasma_energy_of_free_electrons_eV": 2.96, "least_unscreened_plasma_energy_over_polarisations_eV": 2.89, "polarisation_of_plasmon_and_onset": "none, as they are those of the mean ε", "lowest_plasmon_eV": 10.75, "interband_onset_eV": null, "reflectance_percent": {"450 nm": 27, "550 nm": 20, "633 nm": 21, "650 nm": 20}, "permittivity_at_633_nm": {"ε1": 4.9, "ε2": 3.7}, "interband_ε2": {"0.5 eV": 14, "0.75 eV": 15, "1 eV": 7.9, "1.25 eV": 3.6, "1.5 eV": 2.2, "2 eV": 3.6, "3 eV": 5.0, "5 eV": 9.7}, "colour_CIELAB": {"L*": 53, "a*": 3, "b*": -9, "C*": 10}, "sunlight_absorbed_by_an_opaque_piece_percent": 65, "daylight_through_a_10_nm_film_percent": 68, "width_of_hyperbolic_range_eV": 0.0, "absorption_of_a_small_sphere_in_water_um2_per_um3": {"400 to 700 nm": 8.7, "700 to 1350 nm": 17}, "mean_interband_ε2_from_800_to_2500_nm": 7.9}, "ground_state": {"method": "r²SCAN+rVV10", "program": "dft", "energy_above_hull_meV_per_atom": 29, "magnetic_order": "none"}, "notes_on_the_results": {"notes": ["The free electrons' plasma energy is 2.96 eV (3.1 at 6° from a, 2.9 nearly perpendicular to the ab plane and 2.9 along b). The mean ε₁ first rises through zero at 1.43 eV, but with an ε₂ of 2.8 that is too damped to count as a plasmon. With such a loss a zero counts only if its width is under a fifth of its energy, and this one's width is 0.34 eV. The lowest zero that is sharp, or has little loss, is the plasmon at 10.75 eV.", "Up to 8 eV, the mean ε₂ of the transitions between bands has a local peak of 11 at 4.6 eV. It is already over 1 at 0.3 eV, the lowest energy that is looked at, so no onset is given. A clear window, in which it stays under 1 just above the plasmon, is looked for only where the plasmon lies under 5 eV.", "At 633 nm, depending on the polarisation, the reflectance runs from 19 to 23%, a contrast of 4 points.", "Between 0.5 and 5 eV, a small sphere of it in water absorbs with its most prominent peak at 1.29 eV, where its cross-section for each volume is 34 μm² per μm³ and ε is −3.0 + 3.7i for the polarisation that absorbs most. The sphere's plasmon needs ε₁ near −3.5 and a small ε₂.", "From 5.55 eV to 5.86 eV, ε₁ is negative for one polarisation and positive for another, and that is the widest of several such stretches. But to count as hyperbolic it has to be larger in size than ε₂ in both, and no such range is 0.05 eV wide. Within that stretch it comes nearest at 5.72 eV, where ε is −0.51 + 8.1i at 50° from c and 0.75 + 9.0i at 30° from a."]}, "run_times": {"this_property": ["r²SCAN+rVV10 single point with independent-particle optics (12 atoms, 180 k-points, 251 bands, k·p interpolation between the k-points): 1.8 min on 16 vCPUs (AMD EPYC)."]}}